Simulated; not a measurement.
{"formula": "Hf3NiAl3Si2", "space_group": "P-62m", "property": "optical response and colour of a metal", "method": {"name": "r²SCAN", "program": "dft", "known_error": "In our tests on 21 metals, its reflectance near 633 nm missed the measured one by 4 percentage points in the median, but by 19 to 28 in copper, TiN and AuAl₂, and in an earlier test by 38 in VN."}, "notes": ["The spectrum is that of independent particles, without local fields or spin–orbit coupling. The free electrons' damping isn't calculated, but taken as 0.1 eV. The transitions between bands are smeared by 0.1 eV, and their lifetimes, which would smooth peaks and dips, are left out.", "A reflectance is a flat surface's at normal incidence, and the colour is that of its mirror reflection in daylight. They and ε are means over polarisations. The film is free-standing and has that mean ε, and the sunlight is AM1.5G. The sphere is far smaller than the wavelength, and a value for a range is a mean over photon energy.", "The lowest plasmon is taken as the first energy at which ε₁ rises through zero with an ε₂ under 2, or under 5 if that zero is sharp. The strongest peak of energy loss can lie far higher. Over 8 eV ε₁ often grazes zero, so the plasmon can be many eV wide, and another zero could have counted. Its energy hasn't been tested against measurement."], "values": {"unscreened_plasma_energy_of_free_electrons_eV": 2.95, "least_unscreened_plasma_energy_over_polarisations_eV": 2.23, "polarisation_of_plasmon_and_onset": "across c", "lowest_plasmon_eV": 18.26, "interband_onset_eV": null, "reflectance_percent": {"450 nm": 51, "550 nm": 54, "633 nm": 53, "650 nm": 53}, "permittivity_at_633_nm": {"ε1": 6.4, "ε2": 24}, "interband_ε2": {"0.5 eV": 63, "0.75 eV": 36, "1 eV": 32, "1.25 eV": 30, "1.5 eV": 24, "2 eV": 23, "3 eV": 17, "5 eV": 12}, "colour_CIELAB": {"L*": 78, "a*": 0, "b*": 3, "C*": 3}, "sunlight_absorbed_by_an_opaque_piece_percent": 45, "daylight_through_a_10_nm_film_percent": 20, "width_of_hyperbolic_range_eV": 0.0, "absorption_of_a_small_sphere_in_water_um2_per_um3": {"400 to 700 nm": 12, "700 to 1350 nm": 4.6}, "mean_interband_ε2_from_800_to_2500_nm": 34}, "structure": {"cell": {"a": 6.628, "c": 3.773}, "sites": [["Hf", "3f", 0.3974, 0, 0], ["Ni", "1a", 0, 0, 0], ["Al", "3g", 0.76, 0, 0.5], ["Si", "2d", "1/3", "2/3", 0.5]], "relaxed_in": "r²SCAN", "starting_structure": "a calculated one from the Alexandria database"}, "ground_state": {"method": "r²SCAN", "program": "dft", "energy_above_hull_meV_per_atom": 50, "magnetic_order": "none"}, "notes_on_the_results": {"notes": ["The free electrons' plasma energy is 2.95 eV (3.2 across c and 2.2 along c). The plasmon is given for light polarised across c, where the crystal conducts best. That polarisation's ε₁ first rises through zero at 0.82 eV, but with an ε₂ of 37 that is too damped to count as a plasmon. The lowest zero that is sharp, or has little loss, is the plasmon at 18.26 eV.", "For light polarised across c, the ε₂ of the transitions between bands is already over 1 at 0.3 eV, the lowest energy that is looked at, so no onset is given. A clear window, in which it stays under 1 just above the plasmon, is looked for only where the plasmon lies under 5 eV.", "At 633 nm, depending on the polarisation, it reflects 55% across c and 49% along c, a contrast of 6 points.", "The absorption of a small sphere of it in water has no strong, clear peak between 0.5 and 5 eV, but rises to 45 μm² per μm³ by 5 eV. The sphere's plasmon needs ε₁ near −3.5 and a small ε₂.", "From 0.3 eV, the lowest energy that is looked at, to 0.81 eV, ε₁ is negative for one polarisation and positive for another, and that is the widest of several such stretches. But to count as hyperbolic it has to be larger in size than ε₂ in both, and no such range is 0.05 eV wide. Within that stretch it comes nearest at 0.33 eV, where ε is −31 + 129i across c and 22 + 93i along c."]}, "run_times": {"this_property": ["r²SCAN single point with independent-particle optics (9 atoms, 588 k-points, 122 bands, k·p interpolation between the k-points): 83 s on 4 vCPUs (AMD EPYC)."]}}